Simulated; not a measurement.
{"material": "amorphous As₄₀Ge₂₀Te₄₀", "family": "selector and phase-change alloys", "design": {"base": "Ge", "second": "Te", "second_percent": 40, "third": "As", "third_percent": 40, "fourth": null, "fourth_percent": 0}, "nominal_atomic_percent": {"As": 40.0, "Ge": 20.0, "Te": 40.0}, "method": "One cell of this glass, which learned potentials quenched from the melt and DFT then relaxed. One cell's values scatter about the glass's. The melts were cooled under a load, which was chosen to bring six trial glasses near their measured densities. So fast a quench leaves more disorder than a real glass has, and the composition may really crystallise or unmix. VASP then calculated the cells in r²SCAN+rVV10 at one k-point, without spin. A cell counts as relaxed if no force is over 0.15 eV/Å. A learned potential proposes how the ions follow a strain or a field, and directions in which it slides are pinned. That can leave one cell's modulus a fifth too high. The moduli are Voigt's averages, an upper bound. Neighbours are counted within 0.4 Å of the sum of their covalent radii but not across four-membered rings, and their means are over the atoms. The mean bond length averages each kind of bond's median. The formation energy is from the elements' crystals and molecules, whose runs had their own cutoff and k-meshes, with no correction. The electrons' responses are plain r²SCAN's. The spectrum is of independent electrons on a finer mesh, with the empty bands raised by HSE06's shift. Tauc's line is fitted where α is 100,000 to 400,000 per cm. The index is at 1550 nm, from that spectrum alone. The index leaves out the defects' absorption, below the Tauc gap or under 0.25 eV in r²SCAN. A nearly gapless cell's index can be a fifth from the others'.", "check_against_measurements": {"summary": "Against measurements on chalcogenide films and glasses, this method's mean error, and its root-mean-square error in a change, were: density 3% low and 4% (32 cases, and 1 with no value); Young's modulus 14% low and 20% (32 cases); index 7% high and 11% (18 cases); dielectric constant κ 4% high and 24% (8 cases, and 2 with no value); Tauc gap 22% low and 29% (27 cases). Over amorphous materials of all sorts, they were 1% high and 2% for 50 bond lengths, and 1% high and 13% for 53 coordination numbers. Between like materials the Tauc gap did no better than predicting no change. There were too few cases to judge dielectric constant κ. No formation energy or thermal conductivity was compared.", "properties": {"density": {"bar": "met", "least_change_taken_as_resolved": "10%"}, "Young's modulus": {"bar": "missed, with an error in a change of 20%, against a bar of 13% and 44% for predicting no change", "least_change_taken_as_resolved": "22%"}, "refractive index": {"bar": "missed, with an error in a change of 11%, against a bar of 3.5% and 22% for predicting no change", "least_change_taken_as_resolved": "13%"}, "mean bond length": {"bar": "missed, with an error in a change of 2.7% among films, against a bar of 2% and 22% for predicting no change", "least_change_taken_as_resolved": "4%"}, "mean coordination number": {"bar": "missed, with an error in a change of 13% (15% among films), against a bar of 10% and 69% for predicting no change", "least_change_taken_as_resolved": "17%"}}, "failed": {"Tauc gap, between like materials": "an error in a change of 29%, against a bar of 9% and 24% for predicting no change"}}, "atoms_in_the_cell": {"As": 40, "Ge": 20, "Te": 40}, "density_g_per_cm3": 5.132, "youngs_modulus_gpa": 19.521, "mean_coordination": 2.82, "mean_bond_length_angstrom": 2.579, "formation_energy_ev_per_atom": 0.077, "static_dielectric_constant": 17.8, "refractive_index": 3.884, "tauc_gap_ev": 0.77, "bulk_modulus_gpa": 15.543, "shear_modulus_gpa": 7.562, "electronic_dielectric_constant": 12.552, "hse06_gap_between_levels_at_gamma_ev": 0.968, "failures": [], "structure_from_the_learned_potential": {"cubic_cell_side_angstrom": 14.563, "positions_angstrom": {"As": [[9.844, 9.091, 4.526], [6.808, 13.796, 8.085], [1.05, 13.307, 11.194], [6.581, 1.031, 2.745], [2.342, 7.4, 5.734], [2.556, 0.606, 2.227], [13.602, 7.82, 3.312], [0.588, 1.848, 6.801], [0.358, 12.739, 2.711], [0.553, 9.002, 4.94], [0.18, 12.775, 0.255], [11.986, 0.118, 11.738], [6.849, 3.283, 3.728], [1.467, 0.351, 14.511], [3.724, 4.096, 3.167], [8.526, 12.305, 5.14], [1.643, 2.76, 3.057], [2.411, 2.89, 5.448], [7.639, 5.856, 5.874], [13.831, 11.667, 11.993], [14.006, 12.816, 7.289], [0.333, 2.738, 11.138], [11.199, 13.554, 9.642], [5.086, 10.978, 6.545], [13.291, 0.062, 2.774], [12.147, 6.909, 5.157], [13.121, 11.132, 3.346], [6.322, 12.997, 5.809], [0.478, 14.287, 5.573], [0.124, 5.626, 2.939], [14.426, 7.385, 11.267], [9.649, 8.925, 6.968], [9.639, 11.373, 7.199], [4.573, 3.984, 0.827], [14.072, 0.492, 10.513], [6.024, 9.193, 5.139], [10.468, 1.914, 0.51], [12.928, 0.202, 8.321], [12.508, 13.909, 0.519], [7.825, 10.345, 3.899]], "Ge": [[7.305, 3.765, 9.903], [11.028, 2.278, 10.959], [3.103, 10.264, 12.493], [11.924, 10.236, 13.556], [7.324, 8.095, 6.901], [14.326, 6.884, 13.683], [0.813, 9.739, 11.504], [8.093, 1.19, 0.782], [13.928, 5.212, 5.25], [8.859, 1.804, 9.783], [4.643, 1.501, 1.286], [2.823, 7.406, 0.088], [1.265, 12.428, 8.924], [2.802, 13.728, 5.858], [2.458, 6.207, 3.552], [7.205, 1.758, 13.087], [4.268, 5.916, 8.17], [7.925, 11.54, 13.984], [10.916, 7.992, 13.249], [5.57, 12.302, 13.376]], "Te": [[7.741, 11.499, 8.981], [8.076, 14.518, 11.407], [7.661, 9.219, 0.636], [8.86, 0.765, 7.396], [5.864, 7.913, 9.025], [4.333, 7.944, 12.598], [5.853, 3.839, 12.076], [13.893, 1.849, 0.016], [13.193, 8.744, 6.709], [2.495, 2.855, 9.625], [8.33, 7.522, 13.131], [4.711, 11.693, 10.988], [1.616, 5.12, 14.199], [8.718, 6.868, 3.71], [4.363, 1.118, 5.263], [11.354, 11.324, 1.371], [3.619, 11.332, 0.29], [4.868, 0.35, 13.448], [5.77, 3.666, 7.86], [4.068, 7.831, 2.306], [3.264, 5.364, 10.642], [9.403, 2.668, 4.329], [12.335, 11.197, 9.853], [3.252, 11.481, 4.701], [1.673, 9.876, 8.996], [13.046, 2.784, 5.5], [7.1, 4.528, 1.406], [12.101, 6.171, 0.144], [10.659, 3.913, 2.233], [8.276, 13.169, 1.388], [11.769, 13.147, 4.402], [0.731, 9.012, 0.326], [11.878, 7.67, 10.802], [12.835, 3.816, 9.841], [9.892, 11.322, 12.217], [9.095, 5.682, 9.811], [9.739, 4.893, 7.24], [3.381, 13.779, 8.36], [9.893, 3.48, 13.004], [1.066, 5.661, 7.17]]}}, "structure_relaxed_by_dft": {"cubic_cell_side_angstrom": 14.567, "positions_angstrom": {"As": [[9.802, 9.213, 4.494], [6.814, 13.887, 8.143], [1.103, 13.329, 11.242], [6.569, 0.979, 2.722], [2.38, 7.339, 5.735], [2.518, 0.507, 2.224], [13.645, 7.901, 3.271], [0.498, 1.896, 6.801], [0.241, 12.71, 2.861], [0.622, 9.001, 4.957], [0.065, 12.635, 0.37], [12.033, 0.208, 11.782], [6.799, 3.264, 3.709], [1.429, 0.122, 14.508], [3.669, 4.035, 3.196], [8.458, 12.406, 5.182], [1.584, 2.705, 2.921], [2.293, 2.881, 5.344], [7.722, 5.867, 5.872], [13.905, 11.652, 12.071], [13.989, 12.86, 7.319], [0.423, 2.793, 11.131], [11.243, 13.605, 9.686], [5.097, 11.03, 6.703], [13.18, 0.044, 2.803], [12.136, 7.045, 5.12], [12.998, 11.079, 3.445], [6.244, 13.07, 5.879], [0.398, 14.349, 5.539], [0.11, 5.702, 2.881], [14.457, 7.391, 11.235], [9.672, 8.984, 6.937], [9.617, 11.449, 7.214], [4.532, 3.886, 0.844], [14.135, 0.528, 10.533], [6.002, 9.288, 5.201], [10.509, 1.918, 0.512], [12.945, 0.267, 8.333], [12.445, 13.848, 0.507], [7.739, 10.449, 3.905]], "Ge": [[7.327, 3.817, 9.875], [11.078, 2.347, 10.913], [3.099, 10.187, 12.57], [11.914, 10.209, 13.613], [7.351, 8.113, 6.884], [14.417, 6.784, 13.651], [0.853, 9.727, 11.506], [8.113, 1.19, 0.762], [13.861, 5.265, 5.188], [8.904, 1.858, 9.745], [4.616, 1.385, 1.264], [2.954, 7.265, 0.088], [1.276, 12.499, 8.953], [2.719, 13.754, 5.861], [2.44, 6.171, 3.53], [7.27, 1.816, 13.062], [4.314, 5.962, 8.077], [7.897, 11.452, 13.921], [10.91, 7.938, 13.36], [5.547, 12.321, 13.334]], "Te": [[7.682, 11.52, 8.966], [8.196, 14.564, 11.432], [7.73, 9.18, 0.725], [8.922, 0.689, 7.369], [5.92, 7.928, 9.031], [4.429, 7.942, 12.615], [5.814, 3.826, 12.014], [13.916, 1.725, 14.358], [13.295, 8.726, 6.766], [2.555, 2.86, 9.561], [8.332, 7.362, 13.298], [4.607, 11.619, 10.974], [1.721, 4.999, 14.151], [8.801, 6.919, 3.709], [4.282, 1.142, 5.205], [11.288, 11.371, 1.402], [3.582, 11.403, 0.297], [4.912, 0.37, 13.366], [5.85, 3.702, 7.791], [4.167, 7.733, 2.32], [3.279, 5.406, 10.547], [9.361, 2.697, 4.274], [12.418, 11.27, 9.898], [3.225, 11.458, 4.829], [1.753, 9.943, 9.023], [12.937, 2.858, 5.554], [7.043, 4.458, 1.364], [12.188, 6.041, 0.102], [10.63, 3.961, 2.212], [8.121, 13.154, 1.324], [11.702, 13.149, 4.452], [0.852, 8.837, 0.377], [11.926, 7.729, 10.859], [12.91, 3.852, 9.818], [9.863, 11.224, 12.163], [9.112, 5.751, 9.852], [9.856, 4.999, 7.318], [3.345, 13.913, 8.35], [9.893, 3.464, 13.014], [0.999, 5.646, 7.122]]}}, "run_times": ["melt and quench on a learned NEP in LAMMPS, and an anneal on PET-MAD-S 1.6, 6 runs (100 atoms): 776 to 1,273 s each on 4 vCPUs (AMD EPYC, Intel Xeon).", "r²SCAN+rVV10 relaxation in VASP, 6 runs (100 atoms): 326 to 850 s each on 16 vCPUs (AMD EPYC, Intel Xeon).", "r²SCAN response to a field in VASP, 4 runs (100 atoms): 1,393 to 4,771 s each on 16 vCPUs (AMD EPYC, Intel Xeon).", "r²SCAN+rVV10 force constants in VASP, 4 runs (100 atoms): 413 to 790 s each on 16 vCPUs (AMD EPYC).", "r²SCAN+rVV10 elastic constants in VASP, 6 runs (100 atoms): 723 to 913 s each on 16 vCPUs (AMD EPYC, Intel Xeon).", "HSE06 levels in VASP, 4 runs (100 atoms): 193 to 271 s each on 16 vCPUs (AMD EPYC).", "r²SCAN optical spectrum in VASP, 4 runs (100 atoms): 346 to 412 s each on 16 vCPUs (AMD EPYC, Intel Xeon)."]}